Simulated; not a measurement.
{"formula": "VPd5Cu2", "space_group": "Pbam", "property": "magnetic ground state among collinear orders", "method": {"name": "r²SCAN", "program": "dft", "known_error": "On metals of V to Ni other than oxides and halides in our tests, it told rightly whether a magnet has a net moment or is an antiferromagnet in 82 of 96, made strong magnets' net moments 14% too large on average, and gave moments to 13 of 22 that have no magnetic order. Its competing phases and elements may have used any of our builds. Put on one zero, their energies agreed within 0.13 meV per atom in nine of ten, but about one magnetic run in fifty ended in another state."}, "notes": ["The moments are spins alone, and a site's is that within a sphere whose radius is about 0.4 of its atom's shortest bond.", "A label such as Pd2 counts that element's sites, in the structure's order.", "Plain r²SCAN's moments in the antiferromagnetic metals that we tested were about right where the measured ones are large, but 1 to 2 μB too high where those are about 2 μB or less. Plain r²SCAN also gives moments, small or large, to many metals that have no magnetic order."], "caution": "Some of these results are doubtful; see the notes after them.", "structure": {"cell": {"a": 5.351, "b": 10.667, "c": 3.92}, "sites": [["V", "2a", 0, 0, 0], ["Pd", "2c", 0, 0.5, 0], ["Pd", "4g", 0.0325, 0.2405, 0], ["Pd", "4h", 0.2239, 0.8839, 0.5], ["Cu", "4h", 0.2232, 0.6296, 0.5]], "relaxed_in": "r²SCAN", "starting_structure": "a calculated one from the Alexandria database"}, "values": {"magnetic_order": "antiferromagnetic", "kind_of_order_is_decided_in_this_method": true, "net_moment_μB_per_formula_unit": 0.0, "site_moments_μB": {"V": [1.54, -1.54], "Pd2": [0.03, -0.03]}, "list_of_orders": [{"order": "the ground state's order (spins opposed in all of the V–V pairs at 3.92 Å, none at 5.36 Å and all at 5.95 Å)", "energy_meV_per_magnetic_atom": -13.4}, {"order": "spins opposed in none of the V–V pairs at 3.92 Å, none at 5.36 Å and all at 5.95 Å", "energy_meV_per_magnetic_atom": -8.9}, {"order": "spins opposed in all of the V–V pairs at 3.92 Å, none at 5.36 Å and half at 5.95 Å", "energy_meV_per_magnetic_atom": -6.6}, {"order": "spins opposed in all of the V–V pairs at 3.92 Å, none at 5.36 Å and none at 5.95 Å", "energy_meV_per_magnetic_atom": -5.1}, {"order": "parallel spins", "energy_meV_per_magnetic_atom": 0}]}, "ground_state": {"method": "r²SCAN", "program": "dft", "energy_above_hull_meV_per_atom": 28}, "notes_on_the_results": {"notes": ["By their coarse meshes of k-points, the list's energies can be several meV off.", "Spins are opposed in all of the V–V pairs at 3.92 Å and in none at 5.35 Å.", "This is the lowest state found from nine collinear starts. The list's distances and energies, per V, are from rougher runs with fewer k-points, on the structure relaxed from parallel spins. With the two compared states relaxed and with the full k-points, this state lies 18.6 meV per V below parallel spins. The list leaves out further states, from −1.4 up."]}}